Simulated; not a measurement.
{"formula": "AgAu4Zn2", "space_group": "I4/mmm", "property": "plasma frequency and Fermi velocity", "method": {"name": "r²SCAN", "program": "The DFT code and BoltzTraP2 26.3.1", "known_error": "In our tests on 28 metals, its plasma frequencies missed the measured ones by 13% in the median and were mostly too high, most of all in the magnets Fe and FeSn, at 1.7 and 2.6 times the measured."}, "notes": ["BoltzTraP2 interpolated the bands from 405 irreducible k-points. The sums over the Fermi surface are at 300 K, without spin–orbit coupling. The plasma frequency is Drude's, unscreened. All electrons are taken to have one mean free path λ, which isn't calculated. Correlations that make electrons heavier are left out."], "structure": {"cell": {"a": 5.638, "c": 7.841}, "sites": [["Ag", "2a", 0, 0, 0], ["Au", "8f", 0.25, 0.25, 0.25], ["Zn", "4c", 0, 0.5, 0]], "relaxed_in": "r²SCAN", "starting_structure": "a calculated one from the Alexandria database"}, "values": {"plasma_frequency_eV": 6.47, "rms_fermi_velocity_1e5_m_per_s": 9.93, "resistivity_times_mean_free_path_1e-16_ohm_m2": 13.0, "lowest_plasma_frequency_eV": 6.42, "highest_plasma_frequency_eV": 6.49, "resistivity_times_mean_free_path_along_best_axis_1e-16_ohm_m2": 12.3, "resistivity_times_mean_free_path_along_worst_axis_1e-16_ohm_m2": 14.9}, "ground_state": {"method": "r²SCAN", "program": "dft", "energy_above_hull_meV_per_atom": 61, "magnetic_order": "none"}, "notes_on_the_results": {"notes": ["The plasma frequency is 6.49 eV in the ab plane and 6.42 along c, with a root mean square of 6.47. On their own k-mesh, these sums have 0.29 states per eV and atom at the Fermi level.", "The resistivity times λ is 12.3 × 10⁻¹⁶ Ω m² in the ab plane and 14.9 along c, with a harmonic mean of 13.0."]}, "run_times": {"this_property": ["r²SCAN single point with band energies, 2 runs (7 atoms, 7×7×7 k-mesh): 13 s (bands at 66 k-points) and 18 s (bands at 163 k-points) on 4 vCPUs (AMD EPYC).", "r²SCAN single point with band energies, 3 runs (7 atoms, 7×7×7 k-mesh): from 9 s to 13 s (both of those: bands at 320 k-points) on 16 vCPUs (AMD EPYC), summing to 34 s.", "BoltzTraP2, band interpolation and Boltzmann transport, 3 runs (7 atoms, 4 bands): from 9 s (163 irreducible k-points) to 10 s (405 irreducible k-points) on 4 vCPUs (AMD EPYC), summing to 29 s.", "Together these used 13 vCPU-minutes."]}}